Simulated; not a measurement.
{"material": "amorphous Ta₅₆Ti₃₆Nb₈ oxide", "family": "optical oxide films and glasses", "design": {"base": "Ta", "second": "Nb", "second_percent": 8, "third": "Ti", "third_percent": 36, "fourth": null, "fourth_percent": 0}, "nominal_atomic_percent": {"Nb": 2.41, "O": 69.88, "Ta": 16.87, "Ti": 10.84}, "method": "One cell of this glass, which learned potentials quenched from the melt and DFT then relaxed. One cell's values scatter about the glass's. Springs kept the hot anions from pairing. So fast a quench leaves more disorder than a real glass has, and the composition may really crystallise or unmix. VASP then calculated the cells in r²SCAN+rVV10 at one k-point, without spin. A cell counts as relaxed if no force is over 0.15 eV/Å. A learned potential proposes how the ions follow a strain or a field, and directions in which it slides are pinned. That can leave one cell's modulus a fifth too high. The moduli are Voigt's averages, an upper bound. Neighbours are counted within 1.32 times the cation's usual distance to its three nearest anions, and their means are over the cations. The mean bond length averages each kind of bond's median. The formation energy is from the elements' crystals and molecules, whose runs had their own cutoff and k-meshes, with no correction. The electrons' responses are plain r²SCAN's. The spectrum is of independent electrons on a finer mesh, with the empty bands raised by HSE06's shift. Tauc's line is fitted where α is 30,000 to 200,000 per cm, and no gap is given where it ends well below the cells' lowest transitions. The index is at 633 nm, from ε∞ in a finite field, with that spectrum's dispersion.", "check_against_measurements": {"summary": "Against measurements on dense films and bulk glasses of oxides and oxynitrides, this method's mean error, and its root-mean-square error in a change, were: density 1% low and 5% (45 cases); Young's modulus 18% low and 21% (29 cases); index 1% high and 3% (34 cases); dielectric constant κ 3% low and 37% (76 cases); Tauc gap 13% low and 23% (31 cases, and 1 with no value). Over amorphous materials of all sorts, they were 1% high and 2% for 50 bond lengths, and 1% high and 13% for 53 coordination numbers. No formation energy or thermal conductivity was compared.", "properties": {"density": {"bar": "met", "least_change_taken_as_resolved": "12%"}, "Young's modulus": {"bar": "missed, with an error in a change of 21% (23% among films), against a bar of 11% and 64% for predicting no change", "least_change_taken_as_resolved": "26%"}, "refractive index": {"bar": "missed, with an error in a change of 4.1% among films, against a bar of 3.5% and 19% for predicting no change", "least_change_taken_as_resolved": "7%"}, "dielectric constant κ": {"bar": "missed, with an error in a change of 37% (45% among films), against a bar of 15% and 90% for predicting no change", "least_change_taken_as_resolved": "57%"}, "Tauc gap": {"bar": "missed, with an error in a change of 23%, against a bar of 9% and 39% for predicting no change", "least_change_taken_as_resolved": "26%"}, "mean bond length": {"bar": "missed, with an error in a change of 2.7% among films, against a bar of 2% and 22% for predicting no change", "least_change_taken_as_resolved": "4%"}, "mean coordination number": {"bar": "missed, with an error in a change of 13% (15% among films), against a bar of 10% and 69% for predicting no change", "least_change_taken_as_resolved": "17%"}}}, "atoms_in_the_cell": {"Nb": 3, "O": 72, "Ta": 17, "Ti": 11}, "density_g_per_cm3": 6.168, "youngs_modulus_gpa": 83.984, "mean_coordination": 5.387, "mean_bond_length_angstrom": 1.941, "formation_energy_ev_per_atom": -3.067, "static_dielectric_constant": 18.911, "refractive_index": 2.198, "tauc_gap_ev": 4.361, "bulk_modulus_gpa": 60.514, "shear_modulus_gpa": 33.099, "electronic_dielectric_constant": 4.603, "hse06_gap_between_levels_at_gamma_ev": 4.419, "failures": [], "structure_from_the_learned_potential": {"cubic_cell_side_angstrom": 11.058, "positions_angstrom": {"Nb": [[0.845, 6.581, 1.379], [7.048, 1.122, 7.363], [7.243, 6.644, 5.577]], "O": [[6.184, 5.038, 1.762], [2.518, 5.819, 1.599], [4.004, 2.564, 10.278], [9.52, 8.841, 1.252], [0.071, 10.821, 3.029], [5.041, 9.864, 2.534], [9.32, 0.538, 5.194], [9.644, 4.501, 7.554], [10.714, 8.486, 5.681], [7.166, 1.988, 5.798], [0.88, 9.143, 8.913], [2.472, 0.043, 9.898], [2.648, 10.5, 7.336], [0.232, 10.44, 0.353], [9.051, 1.19, 2.52], [9.124, 3.787, 1.315], [0.493, 4.642, 2.188], [1.359, 7.194, 6.97], [9.223, 3.227, 4.692], [3.1, 10.149, 0.965], [6.341, 8.165, 5.193], [10.293, 3.392, 9.884], [6.835, 2.676, 8.551], [1.604, 2.766, 3.66], [0.468, 2.473, 6.407], [6.96, 0.129, 3.965], [8.647, 6.557, 4.384], [0.014, 5.436, 5.317], [7.01, 4.971, 6.636], [5.988, 5.767, 4.187], [0.341, 7.836, 11.0], [7.34, 4.788, 10.048], [5.642, 8.716, 8.966], [9.234, 0.838, 10.784], [4.022, 3.932, 2.77], [5.08, 1.171, 7.375], [2.315, 5.773, 4.401], [3.054, 8.188, 10.027], [5.372, 0.133, 10.924], [5.623, 6.231, 8.627], [8.714, 6.501, 1.162], [0.24, 1.84, 1.42], [6.828, 2.34, 0.435], [3.647, 5.544, 10.05], [7.779, 10.553, 1.201], [9.011, 9.257, 3.777], [2.953, 1.33, 5.714], [0.828, 10.924, 5.755], [7.512, 10.904, 9.246], [6.994, 8.005, 2.713], [2.236, 8.634, 4.575], [2.574, 2.431, 8.032], [1.31, 4.746, 8.544], [8.152, 8.29, 9.988], [4.82, 3.382, 5.305], [4.508, 3.951, 8.006], [9.498, 9.602, 8.096], [7.856, 7.527, 7.207], [7.052, 10.285, 6.9], [4.17, 7.494, 2.989], [10.858, 5.539, 11.016], [10.187, 6.919, 8.899], [8.973, 1.392, 7.773], [2.599, 10.866, 3.522], [1.889, 8.303, 1.614], [4.666, 10.002, 5.106], [10.957, 7.147, 3.012], [0.252, 0.731, 8.678], [2.903, 1.582, 1.579], [5.423, 7.294, 0.525], [6.884, 2.943, 3.201], [1.712, 3.615, 10.944]], "Ta": [[6.344, 4.498, 8.308], [8.977, 7.669, 2.72], [2.893, 3.952, 9.501], [1.651, 9.421, 10.769], [4.66, 7.288, 9.91], [2.282, 4.493, 3.073], [10.924, 3.499, 0.598], [7.369, 9.016, 8.301], [2.932, 10.42, 5.486], [8.098, 1.701, 4.007], [3.679, 0.863, 11.039], [10.409, 10.262, 4.674], [7.396, 4.049, 0.705], [10.37, 3.848, 5.981], [3.266, 9.187, 2.669], [1.032, 7.123, 5.208], [1.461, 1.044, 7.35]], "Ti": [[1.515, 1.254, 2.666], [7.179, 0.535, 11.003], [5.677, 6.801, 2.309], [9.545, 0.272, 8.976], [4.103, 2.459, 6.722], [5.537, 4.023, 3.792], [9.673, 10.923, 1.302], [6.16, 9.635, 3.938], [9.47, 7.494, 10.824], [10.903, 8.287, 7.847], [10.699, 5.011, 9.045]]}}, "structure_relaxed_by_dft": {"cubic_cell_side_angstrom": 11.066, "positions_angstrom": {"Nb": [[0.837, 6.598, 1.386], [7.046, 1.118, 7.373], [7.237, 6.643, 5.581]], "O": [[6.185, 5.071, 1.772], [2.507, 5.823, 1.562], [4.029, 2.566, 10.299], [9.548, 8.866, 1.28], [0.077, 10.829, 3.037], [5.059, 9.857, 2.507], [9.326, 0.553, 5.194], [9.642, 4.51, 7.564], [10.708, 8.49, 5.689], [7.151, 1.99, 5.8], [0.869, 9.161, 8.924], [2.478, 0.064, 9.896], [2.658, 10.471, 7.35], [0.239, 10.458, 0.363], [9.066, 1.199, 2.534], [9.132, 3.8, 1.305], [0.492, 4.641, 2.205], [1.33, 7.197, 6.98], [9.218, 3.24, 4.715], [3.095, 10.167, 0.973], [6.373, 8.184, 5.171], [10.283, 3.411, 9.903], [6.825, 2.653, 8.571], [1.614, 2.779, 3.675], [0.465, 2.44, 6.446], [6.949, 0.157, 3.946], [8.655, 6.571, 4.393], [0.038, 5.417, 5.34], [7.012, 4.955, 6.624], [5.981, 5.777, 4.197], [0.355, 7.847, 10.999], [7.337, 4.752, 10.082], [5.646, 8.708, 8.933], [9.231, 0.827, 10.788], [4.036, 3.943, 2.751], [5.075, 1.17, 7.369], [2.322, 5.794, 4.385], [3.058, 8.207, 10.047], [5.374, 0.101, 10.921], [5.648, 6.215, 8.634], [8.778, 6.532, 1.161], [0.236, 1.833, 1.43], [6.826, 2.309, 0.456], [3.652, 5.548, 10.046], [7.784, 10.56, 1.21], [9.006, 9.282, 3.788], [2.936, 1.321, 5.74], [0.835, 10.917, 5.776], [7.505, 10.919, 9.228], [7.011, 8.002, 2.689], [2.232, 8.637, 4.579], [2.578, 2.426, 8.059], [1.311, 4.735, 8.559], [8.15, 8.344, 10.009], [4.82, 3.368, 5.295], [4.52, 3.94, 8.011], [9.499, 9.624, 8.106], [7.858, 7.53, 7.209], [7.061, 10.289, 6.872], [4.153, 7.488, 2.977], [10.932, 5.536, 11.028], [10.196, 6.937, 8.92], [8.982, 1.398, 7.751], [2.606, 10.884, 3.531], [1.881, 8.321, 1.626], [4.657, 10.0, 5.061], [10.97, 7.155, 3.046], [0.248, 0.738, 8.714], [2.907, 1.592, 1.59], [5.436, 7.323, 0.501], [6.908, 2.981, 3.178], [1.715, 3.574, 10.946]], "Ta": [[6.364, 4.488, 8.314], [8.986, 7.679, 2.745], [2.905, 3.937, 9.506], [1.652, 9.431, 10.78], [4.663, 7.294, 9.899], [2.289, 4.502, 3.064], [10.944, 3.506, 0.611], [7.384, 9.035, 8.291], [2.924, 10.413, 5.494], [8.098, 1.72, 4.024], [3.688, 0.859, 11.056], [10.415, 10.276, 4.684], [7.386, 4.025, 0.737], [10.386, 3.829, 6.005], [3.271, 9.204, 2.678], [1.018, 7.122, 5.199], [1.476, 1.019, 7.388]], "Ti": [[1.519, 1.26, 2.68], [7.172, 0.517, 11.01], [5.673, 6.826, 2.283], [9.551, 0.29, 8.978], [4.1, 2.464, 6.721], [5.538, 4.036, 3.791], [9.691, 10.949, 1.318], [6.174, 9.648, 3.924], [9.48, 7.564, 10.837], [10.911, 8.291, 7.851], [10.705, 5.015, 9.055]]}}, "run_times": ["melt and quench on the learned potential PET-MAD-S 1.6 (with VASP's single points, to correct its pressure), 6 runs (96 to 103 atoms): 3,546 to 10,393 s each on 4 vCPUs (AMD EPYC, Intel Xeon).", "r²SCAN+rVV10 relaxation in VASP, 6 runs (96 to 103 atoms): 399 to 3,078 s each on 16 vCPUs (AMD EPYC, Intel Xeon).", "r²SCAN response to a field in VASP, 4 runs (96 to 103 atoms): 2,016 to 2,993 s each on 16 vCPUs (AMD EPYC).", "r²SCAN+rVV10 force constants in VASP, 4 runs (96 to 103 atoms): 631 to 1,153 s each on 16 vCPUs (AMD EPYC).", "r²SCAN+rVV10 elastic constants in VASP, 6 runs (96 to 103 atoms): 1,000 to 1,736 s each on 16 vCPUs (AMD EPYC, Intel Xeon).", "HSE06 levels in VASP, 4 runs (96 to 103 atoms): 230 to 369 s each on 16 vCPUs (AMD EPYC, Intel Xeon).", "r²SCAN optical spectrum in VASP, 4 runs (96 to 103 atoms): 664 to 1,713 s each on 16 vCPUs (AMD EPYC, Intel Xeon).", "r²SCAN response to a field in VASP (again, by damped steps, as the Born charges had missed their sum rule) (103 atoms): 5,090 s on 16 vCPUs (AMD EPYC)."]}